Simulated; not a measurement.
{"formula": "BaSr2Pt", "space_group": "Cc", "property": "electric field gradients and quadrupole couplings", "method": {"name": "r²SCAN", "program": "dft", "known_error": "These runs use's own PAW data, which differ from the ground state's."}, "notes": ["The gradients are for atoms at rest. Vzz is the tensor's principal value of largest size. A coupling is the size of eQVzz/h, for the isotope's tabulated quadrupole moment Q (Stone, IAEA, INDC(NDS)-0833, 2021). A site's number counts its element's sites in the structure's order.", "Spin–orbit coupling is left out, which can move the gradients at and beside Pt. In our tests it moved some heavy elements' by next to nothing, and Bi's in Bi₂Se₃ by over half.", "We haven't compared a gradient at Pt with measurement, so the known error doesn't cover it."], "caution": "Some of these results are doubtful; see the notes after them.", "values": {"sites": {"Ba": {"Vzz_1e21_V_per_m2": -7.66, "asymmetry": 0.34, "isotope": "137Ba", "quadrupole_coupling_size_MHz": 43.7, "highest_NQR_line_MHz": 22.3}, "Sr1": {"Vzz_1e21_V_per_m2": -6.84, "asymmetry": 0.24, "isotope": "87Sr", "quadrupole_coupling_size_MHz": 50.4, "highest_NQR_line_MHz": 8.36}, "Sr2": {"Vzz_1e21_V_per_m2": -6.65, "asymmetry": 0.21, "isotope": "87Sr", "quadrupole_coupling_size_MHz": 49.1, "highest_NQR_line_MHz": 8.15}, "Pt": {"Vzz_1e21_V_per_m2": -4.52, "asymmetry": 0.86, "Vzz_axis": "towards a neighbouring Sr"}}}, "structure": {"cell": {"a": 13.122, "b": 7.604, "c": 8.496, "beta": 121.55}, "sites": [["Ba", "4a", 0, 0.0799, 0], ["Sr", "4a", 0.1493, 0.4261, 0.4981], ["Sr", "4a", 0.3262, 0.1012, 0.9944], ["Pt", "4a", 0.0772, 0.2556, 0.7476]], "relaxed_in": "r²SCAN", "starting_structure": "a calculated one from the Alexandria database"}, "ground_state": {"method": "r²SCAN", "program": "dft", "energy_above_hull_meV_per_atom": 16, "magnetic_order": null}, "notes_on_the_results": {"notes": ["By Löwdin's projections in the DFT code, Pt's d orbitals hold 9.20 electrons, and dxy + dx²−y² − (dxz + dyz)/2 − dz² is −0.01, with z along the axis of Vzz. These counts move charge from anions to cations, so they compare only between sites with like neighbours, and to about 0.03 electron. A positive imbalance makes Vzz more positive, but uneven p orbitals, which aren't counted, often outweigh it.", "The gradient at Pt is what is left of large parts that cancel.", "At Ba, Sr1 and Sr2, a coarser mesh of k-points may change the gradient by up to a quarter, or by 0.04 × 10²¹ V/m² where it is small.", "Where the asymmetry is near 1, Vzz's sign and axis say little."]}, "run_times": {"this_property": ["r²SCAN single point with electric field gradients (8 atoms, 1,152 k-points): 1.9 min on 16 vCPUs (Intel Xeon).", "r²SCAN single point with electric field gradients on a coarser k-mesh as a check (8 atoms, 576 k-points): 4.7 min on 4 vCPUs (Intel Xeon).", "r²SCAN single point (8 atoms, 288 k-points): 29 s on 16 vCPUs (AMD EPYC).", "Together these used 58 vCPU-minutes."]}}